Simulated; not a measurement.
{"formula": "MgPd3Ga", "space_group": "Cmcm", "property": "electric field gradients and quadrupole couplings", "method": {"name": "r²SCAN", "program": "our DFT code", "known_error": "In our tests on 74 crystals, 83 quadrupole couplings of various elements lay typically 10% from the measured ones, and within 25% four times in five, though small ones can be far off."}, "notes": ["The gradients are for atoms at rest. Vzz is the tensor's principal value of largest size. A coupling is the size of eQVzz/h, for the isotope's tabulated quadrupole moment Q (Stone, IAEA, INDC(NDS)-0833, 2021). A site's number counts its element's sites in the structure's order."], "caution": "Some of these results are doubtful; see the notes after them.", "values": {"sites": {"Mg": {"Vzz_1e21_V_per_m2": 0.09, "asymmetry": 0.96, "isotope": "25Mg", "quadrupole_coupling_size_MHz": 0.438, "highest_NQR_line_MHz": 0.117}, "Pd1": {"Vzz_1e21_V_per_m2": null}, "Pd2": {"Vzz_1e21_V_per_m2": -1.8, "asymmetry": 0.02, "isotope": "105Pd", "quadrupole_coupling_size_MHz": 28.7, "highest_NQR_line_MHz": 8.61}, "Pd3": {"Vzz_1e21_V_per_m2": null}, "Ga": {"Vzz_1e21_V_per_m2": 1.14, "asymmetry": 0.43, "Vzz_axis": "along b", "isotope": "69Ga", "quadrupole_coupling_size_MHz": 4.73, "highest_NQR_line_MHz": 2.43}}}, "structure": {"cell": {"a": 4.318, "b": 15.887, "c": 4.323}, "sites": [["Mg", "4c", 0, 0.1499, 0.25], ["Pd", "4c", 0, 0.5576, 0.25], ["Pd", "4c", 0, 0.7503, 0.25], ["Pd", "4c", 0, 0.9416, 0.25], ["Ga", "4c", 0, 0.3537, 0.25]], "relaxed_in": "r²SCAN", "starting_structure": "a calculated one from the Alexandria database"}, "ground_state": {"method": "r²SCAN", "program": "our DFT code", "energy_above_hull_meV_per_atom": 54, "magnetic_order": "none"}, "notes_on_the_results": {"notes": ["In 10²¹ V/m², Vzz comes out as −0.24 (asymmetry 0.35) at Pd1 and +0.35 (asymmetry 0.91) at Pd3. That isn't given as a value, since it changes much with the k-points.", "By Löwdin's projections, Ga's p orbital along the axis of Vzz holds 0.84 electrons, and the two across it 0.86 each on average. These counts move charge from anions to cations, so they compare only between sites with like neighbours, and to about 0.03 electron. In our tests an imbalance of under 0.2 electron followed the gradient poorly.", "The gradient at Pd2 is what is left of large parts that cancel. In our repeats of gradients over 0.3 × 10²¹ V/m² that passed our other checks, our DFT code's and VASP's sizes differed by over a quarter at 3 of 36 sites of Pd and 12 of 55 of Pt.", "At Mg and Pd2, a coarser mesh of k-points may change the gradient by up to a quarter, or by 0.04 × 10²¹ V/m² where it is small.", "Where the asymmetry is near 1, Vzz's sign and axis say little."]}, "run_times": {"this_property": ["Our DFT code, r²SCAN single point with electric field gradients, 2 runs (10 atoms): 21 s (1,350 k-points) and 29 s (2,700 k-points) on 16 vCPUs.", "Our DFT code, r²SCAN single point (10 atoms, 576 k-points): 33 s on 4 vCPUs (AMD EPYC).", "Together these used 16 vCPU-minutes."]}}